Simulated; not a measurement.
{"formula": "Sr2H3I", "space_group": "P-3m1", "property": "Seebeck coefficient against doping and temperature", "of": {"carriers": "electrons"}, "method": {"name": "Boltzmann equation at a constant relaxation time, on HSE06's bands with spin–orbit coupling, as our own script fitted them to its levels and r²SCAN's", "program": "The DFT code and BoltzTraP2 26.3.1", "known_error": "In our only tests with gaps over 1 eV in r²SCAN, on three oxides and TiCoSb, whose gaps reach 2.2 eV, it fell short of all 14 measured coefficients, typically by a third."}, "notes": ["BoltzTraP2 interpolated the bands from 316 k-points that symmetry leaves distinct, and misses further points near the edges by about 4 meV.", "Each mass is that of one parabolic band with as many electrons and the same conductivity or Seebeck coefficient.", "The values without an axis are for grains of all orientations side by side.", "While one sign of carrier conducts, the coefficient depends on how the relaxation time changes with energy, and not on its length. The second set of values has scattering in proportion to the density of states, which in doped crystals missed measurements by more, nearly always falling short, and sometimes had the wrong sign.", "Doping only moves the Fermi level in the static crystal's bands, which is crude at 10²¹ per cm³. Phonon drag and polarons are left out, and whether the crystal can be so doped or so heated isn't calculated.", "The remaining notes are on the crystal's structure and ground state.", "The gap in r²SCAN is typically 20 to 30% too narrow, by our tests."], "caution": "Some of these results are doubtful; see the notes after them.", "structure": {"cell": {"a": 4.237, "c": 7.672}, "sites": [["Sr", "2d", "1/3", "2/3", 0.1785], ["H", "1a", 0, 0, 0], ["H", "2d", "1/3", "2/3", 0.8568], ["I", "1b", 0, 0, 0.5]], "relaxed_in": "r²SCAN", "starting_structure": "a calculated one from the Materials Project"}, "values": {"net_doping_per_cm3": [1e+18, 1e+19, 1e+20, 1e+21], "seebeck_coefficient_microvolt_per_K": {"300 K": [-639, -441, -248, -92], "600 K": [-729, -531, -334, -151], "900 K": [-776, -577, -380, -188]}, "seebeck_coefficient_with_scattering_by_density_of_states_microvolt_per_K": {"300 K": [-581, -384, -198, -61], "600 K": [-679, -481, -286, -114], "900 K": [-731, -533, -336, -151]}, "seebeck_coefficient_by_axis_microvolt_per_K": {"a": {"300 K": [-638, -440, -247, -93], "600 K": [-730, -532, -335, -152], "900 K": [-777, -578, -381, -189]}, "c": {"300 K": [-639, -442, -248, -91], "600 K": [-728, -530, -333, -150], "900 K": [-774, -576, -378, -186]}}, "conductivity_over_relaxation_time_1e18_per_ohm_m_s": {"300 K": [0.047, 0.47, 4.6, 44], "600 K": [0.044, 0.44, 4.4, 43], "900 K": [0.042, 0.42, 4.2, 41]}, "conductivity_over_relaxation_time_by_axis_1e18_per_ohm_m_s": {"a": {"300 K": [0.036, 0.36, 3.5, 34], "600 K": [0.034, 0.34, 3.4, 33], "900 K": [0.032, 0.32, 3.2, 31]}, "c": {"300 K": [0.068, 0.68, 6.8, 65], "600 K": [0.065, 0.65, 6.5, 63], "900 K": [0.061, 0.61, 6.1, 59]}}, "fermi_level_above_the_conduction_band_bottom_eV": {"300 K": [-0.12, -0.06, 0.0, 0.11], "600 K": [-0.31, -0.19, -0.06, 0.09], "900 K": [-0.51, -0.33, -0.15, 0.06]}, "conductivity_mass_in_electron_masses": {"300 K": [0.6, 0.6, 0.61, 0.64], "600 K": [0.63, 0.63, 0.64, 0.66], "900 K": [0.67, 0.67, 0.67, 0.69]}, "seebeck_mass_in_electron_masses": {"300 K": [3.1, 3.1, 3.1, 3.3], "600 K": [3.1, 3.1, 3.1, 3.1], "900 K": [3.0, 3.0, 3.0, 2.9]}, "highest_power_factor_over_relaxation_time_1e10_W_per_m_K2_s": {"300 K": 38, "600 K": 98, "900 K": 140}, "doping_at_that_power_factor_per_cm3": {"300 K": 6e+20, "600 K": 1e+21, "900 K": 1e+21}, "seebeck_coefficient_at_that_power_factor_microvolt_per_K": {"300 K": -116, "600 K": -151, "900 K": -188}, "gap_of_these_bands_eV": 3.0}, "ground_state": {"method": "r²SCAN", "program": "dft", "energy_above_hull_meV_per_atom": 2, "magnetic_order": "none"}, "notes_on_the_results": {"notes": ["The bands are r²SCAN's, corrected by a fit to HSE06's own levels at 60 k-points. Near the edges the fit misses a point that is left out of it by about 2 meV, on average.", "The bands have a gap of 3.00 eV, against a gap of 2.65 eV in r²SCAN with spin–orbit coupling.", "Within 0.3 eV of their bottom, the conduction bands have minima at a point near k = (0.18, 0.18, 0.5) (6 valleys), at a point near k = (0.36, 0.27, 0) (2 valleys, 0.01 eV higher) and at L (3 valleys, 0.08 eV higher). Here k is in the reciprocal axes of the conventional cell. Valleys with a barrier of under 15 meV between them count as one.", "The highest power factor is sought among the dopings of 10¹⁷ to 10²¹ per cm³ that give the coefficient the carriers' own sign, and leave the Fermi level within 0.5 eV of the gap. At 600 and 900 K it is still rising at one of those limits."]}, "run_times": {"this_property": ["r²SCAN+SOC single point with band energies, 3 runs (6 atoms, 81 k-points): from 5 s (bands at 44 k-points) to 13 s (bands at 190 k-points) on 16 vCPUs (AMD EPYC), summing to 25 s.", "r²SCAN+SOC single point with band energies, 2 runs (6 atoms, 81 k-points): 7 s (bands at 12 k-points) and 8 s (bands at 6 k-points) on 4 vCPUs (AMD EPYC).", "Gaussian-process model of a hybrid's correction to the bands, 3 runs: 1 to 2 s each on 4 vCPUs (AMD EPYC), summing to 4 s.", "HSE06+SOC single point with band energies, 2 runs (6 atoms, 75 k-points, light settings): 40 s (bands at 20 k-points) and 57 s (bands at 28 k-points) on 16 vCPUs (AMD EPYC).", "BoltzTraP2, band interpolation and Boltzmann transport (6 atoms, 6 bands, 316 irreducible k-points): 8 s on 4 vCPUs (AMD EPYC).", "BoltzTraP2, band interpolation and search for valleys (6 atoms, 6 bands, 316 irreducible k-points): 4 s on 4 vCPUs (AMD EPYC).", "Together these used 35 vCPU-minutes."]}}